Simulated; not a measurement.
{"formula": "Fe4O5", "space_group": "Cmcm", "property": "the elastic constants, and the bulk, shear and Young's moduli, in a hybrid", "method": {"name": "small strains in a hybrid, starting from the crystal as relaxed in PBE0", "program": "dft", "run_in": "PBE0", "in_general": "The crystal is strained slightly along each independent direction, in the hybrid that relaxed it and its own magnetic order. Each cell's atoms are relaxed on a coarse k-mesh, and r²SCAN's change of stress on a fine one corrects for that, except in a magnetic or correlated insulator, or where a strain nearly closes r²SCAN's gap. The moduli are Hill's means at 0 K. The DFT code relaxes the crystal and each strained cell's atoms, and gives the stresses. Our own scripts combine them and fit the constants.", "caveats": ["Those differ slightly, which adds to the error of any difference between the runs, and can by itself fail a check."]}, "caution": "Some of these results are doubtful; see the notes after them.", "structure": {"cell": {"a": 2.863, "b": 9.851, "c": 12.615}, "sites": [["Fe", "4a", 0, 0, 0], ["Fe", "4c", 0, 0.4984, 0.25], ["Fe", "8f", 0, 0.26, 0.6186], ["O", "4c", 0, 0.8392, 0.25], ["O", "8f", 0, 0.0923, 0.142], ["O", "8f", 0, 0.3584, 0.0448]], "relaxed_in": "PBE0", "starting_structure": "a measured one from the Crystallography Open Database"}, "values": {"bulk_modulus_in_GPa": null, "shear_modulus_in_GPa": null, "Young's_modulus_in_GPa": null}, "notes_on_the_results": {"notes": ["There are no reliable elastic constants in PBE0. A strained cell lies 5.7 meV per atom lower than it would if its stress were linear in the strain, so the stresses give no reliable elastic constants. That can happen where a strain lets an open shell's orbitals or spins settle into another state, or where the crystal is near an instability.", "A linear fit to the stresses all the same gives, in GPa, C₁₁ = 299, C₁₂ = 126, C₁₃ = 86.8, C₂₂ = 336, C₂₃ = 142, C₃₃ = 259, C₄₄ = 48.4, C₅₅ = 42.4, C₆₆ = 76.5 (atoms relaxed under strains of about 2%, x along a and y in the plane of a and b, averaged over magnetic domains). Hill's mean of those gives a bulk modulus of 175 GPa and a shear modulus of 65.8 GPa. These numbers may be far off, and don't count as results."]}, "run_times": {"this_calculation": ["r²SCAN relaxation in a fixed cell for the elastic constants, 9 runs (18 atoms, 1,296 k-points, spin-polarised): from 10 min (9 steps) to 49 min (8 steps) on 16 vCPUs, summing to 3.8 h.", "PBE0 relaxation in a fixed cell for the elastic constants, 9 runs (18 atoms, 24 k-points, spin-polarised): from 21 min (8 steps) to 3.4 h (13 steps) on 16 vCPUs, summing to 7.8 h.", "r²SCAN single point for the elastic constants, 17 runs (18 atoms, spin-polarised): from 16 s (24 k-points) to 29 s (40 k-points) on 4 vCPUs (Intel Xeon), summing to 6.3 min.", "r²SCAN single point for the elastic constants, 9 runs (18 atoms, 1,296 k-points, spin-polarised): 1.7 to 11 min each on 16 vCPUs, summing to 40 min.", "PBE0 single point for the elastic constants, 8 runs (18 atoms, 40 k-points, spin-polarised): 6.6 to 30 min each on 16 vCPUs, summing to 1.9 h.", "Together these used 226 vCPU-hours."]}}